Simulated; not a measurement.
{"formula": "BeSe", "space_group": "F-43m", "property": "relaxed structure and ground state", "method": {"name": "r²SCAN", "program": "dft", "in_general": "The crystal is relaxed with density functional theory in a plane-wave PAW code, using r²SCAN, a meta-GGA functional, with spin. DFT starts from a learned potential's guess (PET-MAD or PET-OMat) where that lies near the starting structure, and from the starting structure too where the guess goes far. A few collinear magnetic orders are tried wherever a moment survives, and the relaxation keeps the starting symmetry unless such an order lowers it. All this is at 0 K, for perfectly ordered crystals, without zero-point energy, spin–orbit coupling, a Hubbard U or long-range dispersion forces."}, "structure": {"cell": {"a": 5.163}, "sites": [["Be", "4a", 0, 0, 0], ["Se", "4c", 0.25, 0.25, 0.25]], "relaxed_in": "r²SCAN", "starting_structure": "a calculated one from the Materials Project", "before_relaxation": {"space_group": "F-43m", "cell": {"a": 5.168}, "sites": [["Be", "4a", 0, 0, 0], ["Se", "4c", 0.25, 0.25, 0.25]]}}, "values": {"volume_Å3_per_atom": 17.2, "density_g_per_cm3": 4.25, "formation_energy_eV_per_atom": -0.939, "cohesive_energy_eV_per_atom": 4.1, "band_gap_eV": 3.13, "least_direct_gap_eV": 5.03, "magnetic_order": "none"}, "notes_on_the_results": {"notes": ["Relaxed BeSe: space group F-43m, 2 atoms in the primitive cell, 17.20 Å³ per atom, 4.25 g/cm³", "Neighbours: Be has 4 Se at 2.24 Å [BeSe₄ tetrahedron]. Se has 4 Be at 2.24 Å. The shortest Be–Be distance is 3.65 Å.", "Formation energy: −0.939 eV per atom, from hcp Be (space group P6_3/mmc) and trigonal Se (space group P3_121).", "Magnetism: no moments survive from a start with parallel spins.", "Band gap (r²SCAN): 3.13 eV, indirect, from Γ to X. The least direct gap is 5.03 eV, at Γ."]}, "run_times": {"this_calculation": ["r²SCAN single point, 2 runs (2 atoms): 5 s (7×7×7 k-mesh, spin-polarised) and 5 s (10×10×10 k-mesh) on 4 vCPUs.", "r²SCAN relaxation (2 atoms, 7×7×7 k-mesh, 3 steps): 3 s on 4 vCPUs (Intel Xeon).", "r²SCAN single point with band energies, 2 runs (2 atoms, 7×7×7 k-mesh): 2 s (bands at 68 k-points) and 2 s (bands at 11 k-points) on 4 vCPUs.", "Together these used 68 vCPU-seconds."]}}